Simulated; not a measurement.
{"formula": "Rb2TeO4", "space_group": "C2/m", "property": "orbital make-up of the electronic states", "method": {"name": "r²SCAN, with Löwdin's projections of the states", "program": "our DFT code", "known_error": "In our tests on 61 crystals, our DFT code and VASP agreed within 0.05 eV on a centre and 1 point on a share nine times in ten, but another choice of orbitals often changes a share by 10 to 60% of itself, and typically moves a centre by 0.1 eV, or by 0.3 for an early metal's d and 0.7 for a metal's p."}, "notes": ["Our DFT code projects the states on free atoms' orbitals, made orthogonal by Löwdin's method, and our own script averages over energy, so counts and shares are approximate.", "A shell's centre is the mean energy of the middle 80% of its filled states, over all its element's atoms, and its marks are the means around their 10% and 90% points. Its count includes its share of the bonds, so a formally empty shell has one too.", "What a shell has below the lowest energy that is counted, as in the 2s bands of N, O and F, is left out, so its count can be short.", "Energies are from the valence-band top, and states are counted down to −12 eV, or −17 for Rb 4p and Te 5s. A shell may have gaps between its marks, so its centre is a mean and needn't be a level. Weight in a distant band can pull a mark far out, and the centre too.", "The shares of the highest filled and the lowest empty state are means over any states that are degenerate with them. Those within 0.3 eV can differ, since a flatter band nearby can outweigh that state.", "These states are calculated without spin–orbit coupling, which would split Rb 4p and Te 5p.", "The remaining notes are on the crystal's structure and ground state.", "The gap in r²SCAN is typically 20 to 30% too narrow, by our tests."], "caution": "Some of these results are doubtful; see the notes after them.", "values": {"filled_shells": {"Rb 4p": {"electrons_per_atom": 6.0, "centre_eV": -8.26, "lower_mark_eV": -8.5, "upper_mark_eV": -7.9}, "Te 5s": {"electrons_per_atom": 0.7, "centre_eV": -7.53, "lower_mark_eV": -8.5, "upper_mark_eV": -7.3}, "Te 5p": {"electrons_per_atom": 1.4, "centre_eV": -3.56, "lower_mark_eV": -3.7, "upper_mark_eV": -2.9}, "O 2p": {"electrons_per_atom": 5.0, "centre_eV": -1.26, "lower_mark_eV": -4.2, "upper_mark_eV": -0.2}}, "shares_within_0.3_eV_of_the_valence_band_top_percent": {"O 2p": 98, "the rest": 2}, "shares_within_0.3_eV_of_the_conduction_band_bottom_percent": {"O 2p": 33, "Te 5s": 16, "the rest": 51}, "shares_of_the_highest_filled_state_percent": {"O 2p": 99, "the rest": 1}, "shares_of_the_lowest_empty_state_percent": {"O 2p": 29, "Te 5s": 14, "the rest": 56}}, "structure": {"cell": {"a": 12.979, "b": 6.329, "c": 7.934, "beta": 116.13}, "sites": [["Rb", "4i", 0.0104, 0, 0.2359], ["Rb", "4i", 0.3451, 0, 0.254], ["Te", "4i", 0.3253, 0, 0.7768], ["O", "4i", 0.1709, 0, 0.6247], ["O", "4i", 0.4097, 0, 0.6441], ["O", "8j", 0.1419, 0.2635, 0.0776]], "relaxed_in": "r²SCAN", "starting_structure": "a calculated one from the Open Quantum Materials Database"}, "ground_state": {"method": "r²SCAN", "program": "our DFT code", "energy_above_hull_meV_per_atom": 0, "magnetic_order": "none"}, "notes_on_the_results": {"notes": ["The highest energy at which Rb 4p holds most of the states is −7.98 eV, and the next band begins 0.35 eV above that.", "The rest of the states lies in shells that aren't named, such as most elements' outer s, or in no orbital, as between the atoms. At the conduction-band bottom it is so large that the named shells are a poor description. Most metals' empty p shells aren't projected on, so their neighbours' counts and shares take in part of that weight."]}, "run_times": {"this_property": ["Our DFT code, r²SCAN single point with density of states (14 atoms, 100 k-points, 800-point k-mesh for the density of states): 45 s on 16 vCPUs (Intel Xeon)."]}}